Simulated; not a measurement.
{"formula": "Ti6MnIr5", "space_group": "Cmmm", "property": "electric field gradients and quadrupole couplings", "method": {"name": "r²SCAN", "program": "our DFT code", "known_error": "In our tests on 74 crystals, none a known magnet or with a U, 83 quadrupole couplings lay typically 10% from the measured ones, but small ones can be far off, and in four salts with nearly degenerate d orbitals Fe's Mössbauer splittings were mostly 1.6 to 3 times too large."}, "notes": ["The gradients are for atoms at rest. Vzz is the tensor's principal value of largest size. A coupling is the size of eQVzz/h, for the isotope's tabulated quadrupole moment Q (Stone, IAEA, INDC(NDS)-0833, 2021). A site's number counts its element's sites in the structure's order. The gradients are calculated with harder PAW data than usual, which can change the gradients at elements other than Ir by about a tenth.", "Spin–orbit coupling is left out, which can move the gradients at and beside Ir. In our tests it moved some heavy elements' by next to nothing, and Bi's in Bi₂Se₃ by over half.", "The gradients are those of the magnetic state, whose order, uneven filling of the orbitals or slight distortion can give a site a gradient or an asymmetry that the structure's symmetry forbids. Where it makes a site's atoms differ, the largest is given. An NQR line leaves out the hyperfine field of that order, which would split it.", "The remaining notes are on the crystal's structure and ground state.", "r²SCAN can give a metal moments that are too large, or that the real one lacks, and can choose the wrong order."], "caution": "Some of these results are doubtful; see the notes after them.", "values": {"sites": {"Ti1": {"Vzz_1e21_V_per_m2": -0.21, "asymmetry": 0.14, "isotope": "49Ti", "quadrupole_coupling_size_MHz": 1.26, "highest_NQR_line_MHz": 0.269}, "Ti2": {"Vzz_1e21_V_per_m2": -0.37, "asymmetry": 0.84, "isotope": "49Ti", "quadrupole_coupling_size_MHz": 2.24, "highest_NQR_line_MHz": 0.443}, "Mn": {"Vzz_1e21_V_per_m2": 0.68, "asymmetry": 0.15, "isotope": "55Mn", "quadrupole_coupling_size_MHz": 5.46, "highest_NQR_line_MHz": 1.63}}}, "structure": {"cell": {"a": 4.202, "b": 12.622, "c": 6.603}, "sites": [["Ti", "4k", 0, 0, 0.2394], ["Ti", "8n", 0, 0.3356, 0.2455], ["Mn", "2b", 0.5, 0, 0], ["Ir", "2c", 0.5, 0, 0.5], ["Ir", "4i", 0, 0.1666, 0], ["Ir", "4j", 0, 0.1671, 0.5]], "relaxed_in": "r²SCAN", "starting_structure": "a calculated one from the Alexandria database"}, "ground_state": {"method": "r²SCAN", "program": "our DFT code", "energy_above_hull_meV_per_atom": 43, "magnetic_order": "antiferromagnetic", "kind_of_order_is_decided_in_this_method": false}, "notes_on_the_results": {"notes": ["By Löwdin's projections, Ir1's d orbitals hold 7.97 electrons, and dxy + dx²−y² − (dxz + dyz)/2 − dz² is −0.02, with z along the axis of Vzz; Ir2's d orbitals hold 7.99 electrons, and dxy + dx²−y² − (dxz + dyz)/2 − dz² is −0.11, with z along the axis of Vzz; Ir3's d orbitals hold 8.02 electrons, and dxy + dx²−y² − (dxz + dyz)/2 − dz² is −0.10, with z along the axis of Vzz. These counts move charge from anions to cations, so they compare only between sites with like neighbours, and to about 0.03 electron. A positive imbalance makes Vzz more positive, but uneven p orbitals, which aren't counted, often outweigh it.", "The gradient at Ir1, Ir2 and Ir3 is less sure than the known error says. In our repeats of gradients over 0.3 × 10²¹ V/m² that passed our other checks, our DFT code's and VASP's sizes differed by over a quarter at 17 of 48 sites of Ni and 12 of 44 of Ir, against 4% of all others.", "At Ti1, Ti2 and Mn, a coarser mesh of k-points may change the gradient by up to a quarter, or by 0.04 × 10²¹ V/m² where it is small.", "Where the asymmetry is near 1, Vzz's sign and axis say little.", "The remaining notes are on the crystal's structure and ground state.", "The magnetic order is undecided, since the lowest states are too close to rank with confidence."]}, "run_times": {"this_property": ["Our DFT code, r²SCAN single point with electric field gradients (24 atoms, 560 k-points, spin-polarised, 800 eV cutoff): 7.8 min on 32 vCPUs (AMD EPYC).", "Our DFT code, r²SCAN single point with electric field gradients (24 atoms, 270 k-points, spin-polarised, 800 eV cutoff): 8.9 min on 16 vCPUs (AMD EPYC).", "Our DFT code, r²SCAN single point (24 atoms, 240 k-points, spin-polarised): 2.9 min on 16 vCPUs (AMD EPYC).", "Together these used 7.3 vCPU-hours."]}}